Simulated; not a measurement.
{"material": "β-Al₀.₅In₀.₅GaO₃/β-Al₀.₅In₀.₂₅Ga₁.₂₅O₃ on β-Ga₂O₃(010)", "family": "junctions of β-Ga₂O₃'s alloys", "design": {"substrate": "beta-Ga2O3", "face": "010", "first": "beta-Al0.5In0.5GaO3", "second": "beta-Al0.5In0.25Ga1.25O3"}, "junction": "β-Al₀.₅In₀.₅GaO₃/β-Al₀.₅In₀.₂₅Ga₁.₂₅O₃ on β-Ga₂O₃(010)", "structure": "β-gallia", "substrate": "β-Ga₂O₃", "face": "(010)", "method": {"program": "dft", "version": "0.2.0 for most permittivities and relaxations of superlattices", "settings": "PAW at 520 eV. Each layer is relaxed in r²SCAN as a strained bulk crystal. Its band edges are those of a dielectric-dependent hybrid, which is PBE0 with its share of exact exchange set once to the inverse of the layer's electronic permittivity in r²SCAN. r²SCAN adds the shifts from a finer k-mesh and from spin–orbit coupling. The potentials at the atoms of an r²SCAN superlattice line up the two layers, whose middles are held while the interfaces relax, and the barriers are the mean of its two interfaces'."}, "check_against_measurements": {"summary": "The barrier for electrons was compared with 10 measured junctions of β-(Al,Ga)₂O₃ on β-Ga₂O₃ (Bhuiyan et al., 2020, 2021 and 2023; Wakabayashi et al., 2018), each a valence offset from photoemission plus measured gaps, with up to 52% Al, which was rounded to eighths. Its mean error was 0.07 eV in a value and 0.12 eV in a change between two junctions, but nine of the ten come from one laboratory and are uncertain by 0.15 to 0.2 eV, and four are on (100), which isn't offered here since its calculated value depends by up to 0.2 eV on where the alloy's cell is cut. The barrier for holes, on which the type of alignment rests, failed its check, and the face's effect, alloys with In or more Al, other substrates and the gaps are unchecked.", "properties": {"barrier for electrons": {"bar": "met", "least_change_taken_as_resolved": "0.2 eV"}}, "failed": {"barrier for holes": "an error in a change of 0.133 eV, against a bar of 0.06 and 0.125 for predicting no change"}}, "warnings": "An alloy is one small ordered cell, the interfaces are undoped, and the atoms don't vibrate. Whether a layer could be grown, or would relax its strain, separate or take another structure, is untested.", "definitions": "The barrier for electrons is the second layer's conduction edge less the first's, and that for holes is the first's valence edge less the second's. Of the four methods, the last is the result, and the only one that the check against measurements speaks of. The substrate only sets the lattice in the plane. Strain is positive under tension, against a lattice that in an alloy is interpolated linearly between calculated ones.", "barriers_from_the_first_layer_into_the_second_eV": {"r²SCAN": {"electrons": 0.313, "holes": 0.098}, "HSE06": {"electrons": 0.329, "holes": 0.111}, "dielectric-dependent hybrid": {"electrons": 0.346, "holes": 0.135}, "that hybrid with spin–orbit coupling": {"electrons": 0.346, "holes": 0.134}}, "calculated_alignment": "straddling (type I)", "layers": [{"material": "β-Al₀.₅In₀.₅GaO₃", "is_an_ordered_model_of_an_alloy": true, "strains_along_the_cell_vectors_in_the_plane_percent": [-0.99, -2.02], "principal_strains_in_the_plane_percent": [-2.65, -0.72], "strain_along_the_growth_percent": 1.16, "mean_bonds_A": {"In–O": 2.128, "Al–O": 1.963, "Ga–O in tetrahedra": 1.84}, "electronic_permittivity_r2scan": 3.62, "share_of_exact_exchange": 0.276, "orbitals_of_the_edges_r2scan": {"valence": {"O 2p": 0.985, "Ga 3d": 0.01}, "conduction": {"O 2s": 0.281, "O 2p": 0.092, "In 5s": 0.213, "In 5p": 0.013, "Al 3s": 0.073, "Ga 4s": 0.316, "Ga 4p": 0.01}}, "gap_eV": {"r²SCAN": 2.641, "HSE06": 3.714, "dielectric-dependent hybrid": 4.69, "that hybrid with spin–orbit coupling": 4.691}, "structure_before_relaxing_A": {"symbols": ["O", "O", "O", "O", "O", "O", "O", "O", "O", "O", "O", "O", "In", "In", "Al", "Al", "Ga", "Ga", "Ga", "Ga"], "cell": [[5.809, 0.0, 0.0], [-2.925066, 11.899769, 0.0], [0.0, 0.0, 3.131851]], "positions": [[0.156354, 1.963462, 0.0], [2.764431, 2.05866, 0.0], [0.04208, 5.902285, 0.0], [2.841854, 5.997484, 0.0], [0.119503, 9.841109, 0.0], [2.72758, 9.936307, 0.0], [4.304387, 0.047599, 1.565926], [1.582036, 3.891225, 1.565926], [4.190113, 3.986423, 1.565926], [-1.306179, 7.913346, 1.565926], [1.301898, 8.008545, 1.565926], [-1.420453, 11.85217, 1.565926], [2.990452, 4.045922, 0.0], [-0.106518, 7.853848, 0.0], [1.356015, 1.903963, 1.565926], [1.527919, 9.995806, 1.565926], [4.354899, 1.070979, 0.0], [-1.470965, 10.82879, 0.0], [-0.008432, 4.878905, 1.565926], [2.892366, 7.020864, 1.565926]]}, "structure_after_relaxing_A": {"symbols": ["O", "O", "O", "O", "O", "O", "O", "O", "O", "O", "O", "O", "In", "In", "Al", "Al", "Ga", "Ga", "Ga", "Ga"], "cell": [[5.809, 0.0, 0.0], [-2.925066, 11.899769, 0.0], [0.0, 0.0, 3.135835]], "positions": [[0.190585, 1.823605, 0.0], [2.680949, 1.862334, 0.0], [0.062675, 5.76862, 0.0], [2.821259, 6.131149, 0.0], [0.202985, 10.037435, 0.0], [2.693349, 10.076164, 0.0], [4.340293, 0.046621, 1.567917], [1.477548, 3.692052, 1.567917], [4.28986, 3.853941, 1.567917], [-1.405926, 8.045828, 1.567917], [1.406386, 8.207717, 1.567917], [-1.456359, 11.853148, 1.567917], [2.943227, 3.998786, 0.0], [-0.059293, 7.900984, 0.0], [1.302342, 1.763107, 1.567917], [1.581592, 10.136662, 1.567917], [4.345082, 1.014422, 0.0], [-1.461148, 10.885347, 0.0], [0.007093, 4.787312, 1.567917], [2.876841, 7.112457, 1.567917]]}}, {"material": "β-Al₀.₅In₀.₂₅Ga₁.₂₅O₃", "is_an_ordered_model_of_an_alloy": true, "strains_along_the_cell_vectors_in_the_plane_percent": [-0.09, -0.57], "principal_strains_in_the_plane_percent": [-0.87, 0.04], "strain_along_the_growth_percent": 0.02, "mean_bonds_A": {"In–O": 2.13, "Ga–O": 1.994, "Al–O": 1.953, "Ga–O in tetrahedra": 1.843}, "electronic_permittivity_r2scan": 3.59, "share_of_exact_exchange": 0.279, "orbitals_of_the_edges_r2scan": {"valence": {"O 2p": 0.983, "Ga 3d": 0.01}, "conduction": {"O 2s": 0.295, "O 2p": 0.065, "In 5s": 0.134, "Ga 4s": 0.417, "Ga 4p": 0.007, "Al 3s": 0.076}}, "gap_eV": {"r²SCAN": 3.052, "HSE06": 4.154, "dielectric-dependent hybrid": 5.17, "that hybrid with spin–orbit coupling": 5.172}, "structure_before_relaxing_A": {"symbols": ["O", "O", "O", "O", "O", "O", "O", "O", "O", "O", "O", "O", "In", "Ga", "Al", "Al", "Ga", "Ga", "Ga", "Ga"], "cell": [[5.809, 0.0, 0.0], [-2.925066, 11.899769, 0.0], [0.0, 0.0, 3.061664]], "positions": [[0.156354, 1.963462, 0.0], [2.764431, 2.05866, 0.0], [0.04208, 5.902285, 0.0], [2.841854, 5.997484, 0.0], [0.119503, 9.841109, 0.0], [2.72758, 9.936307, 0.0], [4.304387, 0.047599, 1.530832], [1.582036, 3.891225, 1.530832], [4.190113, 3.986423, 1.530832], [-1.306179, 7.913346, 1.530832], [1.301898, 8.008545, 1.530832], [-1.420453, 11.85217, 1.530832], [2.990452, 4.045922, 0.0], [-0.106518, 7.853848, 0.0], [1.356015, 1.903963, 1.530832], [1.527919, 9.995806, 1.530832], [4.354899, 1.070979, 0.0], [-1.470965, 10.82879, 0.0], [-0.008432, 4.878905, 1.530832], [2.892366, 7.020864, 1.530832]]}, "structure_after_relaxing_A": {"symbols": ["O", "O", "O", "O", "O", "O", "O", "O", "O", "O", "O", "O", "In", "Ga", "Al", "Al", "Ga", "Ga", "Ga", "Ga"], "cell": [[5.809, 0.0, 0.0], [-2.925066, 11.899769, 0.0], [0.0, 0.0, 3.05456]], "positions": [[0.168385, 1.797324, 0.0], [2.676492, 1.885852, -0.0], [0.101921, 5.971237, 0.0], [2.877726, 6.171885, 0.0], [0.150433, 9.895926, 0.0], [2.669396, 9.965384, -0.0], [4.296772, -0.034279, 1.52728], [1.455451, 3.747541, 1.52728], [4.353559, 3.930125, 1.52728], [-1.253435, 7.993791, 1.52728], [1.32142, 8.135084, 1.52728], [-1.465268, 11.826203, 1.52728], [2.962208, 4.046652, -0.0], [-0.058073, 7.921743, 0.0], [1.294874, 1.770727, 1.52728], [1.508386, 10.041201, 1.52728], [4.322955, 0.992035, -0.0], [-1.496774, 10.805532, -0.0], [0.034747, 4.939457, 1.52728], [2.918167, 7.19427, 1.52728]]}}], "superlattice": {"thicknesses_A": {"β-Al₀.₅In₀.₂₅Ga₁.₂₅O₃": 10.7, "β-Al₀.₅In₀.₅GaO₃": 11.0}, "atoms_held": [2, 5, 9, 12, 16, 19, 22, 25, 29, 32, 36, 39, 44, 47, 50, 53, 58, 61, 64, 67, 71, 74, 78, 81, 85, 88, 93, 96, 100, 103, 107, 110, 113, 116, 121, 124, 127, 130, 135, 138], "structure_before_relaxing_A": {"symbols": ["O", "O", "O", "O", "O", "O", "O", "O", "O", "O", "O", "O", "O", "O", "O", "O", "O", "O", "O", "O", "O", "O", "O", "O", "O", "O", "O", "O", "O", "O", "O", "O", "O", "O", "O", "O", "O", "O", "O", "O", "O", "O", "In", "In", "In", "In", "Ga", "Ga", "Ga", "Al", "Al", "Al", "Al", "Al", "Al", "Al", "Ga", "Ga", "Ga", "Ga", "Ga", "Ga", "Ga", "Ga", "Ga", "Ga", "Ga", "Ga", "Ga", "Ga", "O", "O", "O", "O", "O", "O", "O", "O", "O", "O", "O", "O", "O", "O", "O", "O", "O", "O", "O", "O", "O", "O", "O", "O", "O", "O", "O", "O", "O", "O", "O", "O", "O", "O", "O", "O", "O", "O", "O", "O", "O", "O", "In", "In", "In", "In", "In", "In", "In", "Al", "Al", "Al", "Al", "Al", "Al", "Al", "Ga", "Ga", "Ga", "Ga", "Ga", "Ga", "Ga", "Ga", "Ga", "Ga", "Ga", "Ga", "Ga", "Ga"], "cell": [[5.809, 0.0, 0.0], [-2.925066, 11.899769, 0.0], [0.0, 0.0, 21.666382]], "positions": [[0.168385, 1.797324, 0.0], [0.168385, 1.797324, 3.05456], [0.168385, 1.797324, 6.10912], [0.168385, 1.797324, 9.16368], [2.676492, 1.885852, 3.05456], [2.676492, 1.885852, 6.10912], [2.676492, 1.885852, 9.16368], [0.101921, 5.971237, 0.0], [0.101921, 5.971237, 3.05456], [0.101921, 5.971237, 6.10912], [0.101921, 5.971237, 9.16368], [2.877726, 6.171885, 3.05456], [2.877726, 6.171885, 6.10912], [2.877726, 6.171885, 9.16368], [0.150433, 9.895926, 0.0], [0.150433, 9.895926, 3.05456], [0.150433, 9.895926, 6.10912], [0.150433, 9.895926, 9.16368], [2.669396, 9.965384, 3.05456], [2.669396, 9.965384, 6.10912], [2.669396, 9.965384, 9.16368], [1.371706, 11.86549, 1.52728], [1.371706, 11.86549, 4.58184], [1.371706, 11.86549, 7.6364], [1.455451, 3.747541, 1.52728], [1.455451, 3.747541, 4.58184], [1.455451, 3.747541, 7.6364], [1.455451, 3.747541, 10.69096], [4.353559, 3.930125, 1.52728], [4.353559, 3.930125, 4.58184], [4.353559, 3.930125, 7.6364], [-1.253435, 7.993791, 1.52728], [-1.253435, 7.993791, 4.58184], [-1.253435, 7.993791, 7.6364], [-1.253435, 7.993791, 10.69096], [1.32142, 8.135084, 1.52728], [1.32142, 8.135084, 4.58184], [1.32142, 8.135084, 7.6364], [-1.465268, 11.826203, 1.52728], [-1.465268, 11.826203, 4.58184], [-1.465268, 11.826203, 7.6364], [-1.465268, 11.826203, 10.69096], [2.962208, 4.046652, 0.0], [2.962208, 4.046652, 3.05456], [2.962208, 4.046652, 6.10912], [2.962208, 4.046652, 9.16368], [-0.058073, 7.921743, 3.05456], [-0.058073, 7.921743, 6.10912], [-0.058073, 7.921743, 9.16368], [1.294874, 1.770727, 1.52728], [1.294874, 1.770727, 4.58184], [1.294874, 1.770727, 7.6364], [1.508386, 10.041201, 1.52728], [1.508386, 10.041201, 4.58184], [1.508386, 10.041201, 7.6364], [1.508386, 10.041201, 10.69096], [4.322955, 0.992035, 0.0], [4.322955, 0.992035, 3.05456], [4.322955, 0.992035, 6.10912], [4.322955, 0.992035, 9.16368], [-1.496774, 10.805532, 3.05456], [-1.496774, 10.805532, 6.10912], [-1.496774, 10.805532, 9.16368], [0.034747, 4.939457, 1.52728], [0.034747, 4.939457, 4.58184], [0.034747, 4.939457, 7.6364], [2.918167, 7.19427, 1.52728], [2.918167, 7.19427, 4.58184], [2.918167, 7.19427, 7.6364], [2.918167, 7.19427, 10.69096], [0.190585, 1.823605, 12.258878], [0.190585, 1.823605, 15.394713], [0.190585, 1.823605, 18.530548], [2.680949, 1.862334, 12.258878], [2.680949, 1.862334, 15.394713], [2.680949, 1.862334, 18.530548], [2.680949, 1.862334, 0.0], [0.062675, 5.76862, 12.258878], [0.062675, 5.76862, 15.394713], [0.062675, 5.76862, 18.530548], [2.821259, 6.131149, 12.258878], [2.821259, 6.131149, 15.394713], [2.821259, 6.131149, 18.530548], [2.821259, 6.131149, 0.0], [0.202985, 10.037435, 12.258878], [0.202985, 10.037435, 15.394713], [0.202985, 10.037435, 18.530548], [2.693349, 10.076164, 12.258878], [2.693349, 10.076164, 15.394713], [2.693349, 10.076164, 18.530548], [2.693349, 10.076164, 0.0], [4.340293, 0.046621, 10.69096], [4.340293, 0.046621, 13.826795], [4.340293, 0.046621, 16.96263], [4.340293, 0.046621, 20.098465], [1.477548, 3.692052, 13.826795], [1.477548, 3.692052, 16.96263], [1.477548, 3.692052, 20.098465], [4.28986, 3.853941, 10.69096], [4.28986, 3.853941, 13.826795], [4.28986, 3.853941, 16.96263], [4.28986, 3.853941, 20.098465], [-1.405926, 8.045828, 13.826795], [-1.405926, 8.045828, 16.96263], [-1.405926, 8.045828, 20.098465], [1.406386, 8.207717, 10.69096], [1.406386, 8.207717, 13.826795], [1.406386, 8.207717, 16.96263], [1.406386, 8.207717, 20.098465], [-1.456359, 11.853148, 13.826795], [-1.456359, 11.853148, 16.96263], [-1.456359, 11.853148, 20.098465], [2.943227, 3.998786, 12.258878], [2.943227, 3.998786, 15.394713], [2.943227, 3.998786, 18.530548], [-0.059293, 7.900984, 12.258878], [-0.059293, 7.900984, 15.394713], [-0.059293, 7.900984, 18.530548], [-0.059293, 7.900984, 0.0], [1.302342, 1.763107, 10.69096], [1.302342, 1.763107, 13.826795], [1.302342, 1.763107, 16.96263], [1.302342, 1.763107, 20.098465], [1.581592, 10.136662, 13.826795], [1.581592, 10.136662, 16.96263], [1.581592, 10.136662, 20.098465], [4.345082, 1.014422, 12.258878], [4.345082, 1.014422, 15.394713], [4.345082, 1.014422, 18.530548], [-1.461148, 10.885347, 12.258878], [-1.461148, 10.885347, 15.394713], [-1.461148, 10.885347, 18.530548], [-1.461148, 10.885347, 0.0], [0.007093, 4.787312, 10.69096], [0.007093, 4.787312, 13.826795], [0.007093, 4.787312, 16.96263], [0.007093, 4.787312, 20.098465], [2.876841, 7.112457, 13.826795], [2.876841, 7.112457, 16.96263], [2.876841, 7.112457, 20.098465]]}, "structure_after_relaxing_A": {"symbols": ["O", "O", "O", "O", "O", "O", "O", "O", "O", "O", "O", "O", "O", "O", "O", "O", "O", "O", "O", "O", "O", "O", "O", "O", "O", "O", "O", "O", "O", "O", "O", "O", "O", "O", "O", "O", "O", "O", "O", "O", "O", "O", "In", "In", "In", "In", "Ga", "Ga", "Ga", "Al", "Al", "Al", "Al", "Al", "Al", "Al", "Ga", "Ga", "Ga", "Ga", "Ga", "Ga", "Ga", "Ga", "Ga", "Ga", "Ga", "Ga", "Ga", "Ga", "O", "O", "O", "O", "O", "O", "O", "O", "O", "O", "O", "O", "O", "O", "O", "O", "O", "O", "O", "O", "O", "O", "O", "O", "O", "O", "O", "O", "O", "O", "O", "O", "O", "O", "O", "O", "O", "O", "O", "O", "O", "O", "In", "In", "In", "In", "In", "In", "In", "Al", "Al", "Al", "Al", "Al", "Al", "Al", "Ga", "Ga", "Ga", "Ga", "Ga", "Ga", "Ga", "Ga", "Ga", "Ga", "Ga", "Ga", "Ga", "Ga"], "cell": [[5.809, 0.0, 0.0], [-2.925066, 11.899769, 0.0], [0.0, 0.0, 21.666382]], "positions": [[0.183999, 1.810656, -0.033785], [0.172739, 1.810976, 3.05173], [0.168385, 1.797324, 6.10912], [0.177866, 1.81034, 9.176253], [2.677506, 1.874369, 3.066596], [2.676492, 1.885852, 6.10912], [2.681169, 1.875889, 9.160599], [0.093655, 5.784605, -0.059225], [0.083092, 5.950323, 3.028313], [0.101921, 5.971237, 6.10912], [0.086859, 5.953872, 9.20037], [2.844306, 6.130176, 3.082282], [2.877726, 6.171885, 6.10912], [2.847173, 6.131841, 9.149607], [0.193614, 10.016685, -0.01894], [0.157798, 9.912767, 3.06195], [0.150433, 9.895926, 6.10912], [0.156266, 9.916611, 9.157714], [2.668467, 10.002832, 3.061632], [2.669396, 9.965384, 6.10912], [2.66962, 10.015463, 9.167516], [1.393826, 11.903783, 1.518324], [1.371706, 11.86549, 4.58184], [1.374446, 11.878179, 7.639887], [1.466925, 3.716137, 1.521102], [1.455451, 3.747541, 4.58184], [1.456016, 3.748477, 7.637796], [1.468982, 3.71857, 10.709791], [4.326213, 3.884367, 1.510682], [4.353559, 3.930125, 4.58184], [4.357112, 3.935057, 7.637977], [-1.334965, 8.024909, 1.675065], [-1.253435, 7.993791, 4.58184], [-1.254537, 7.980912, 7.618952], [-1.32835, 8.022989, 10.554116], [1.357146, 8.163861, 1.609627], [1.32142, 8.135084, 4.58184], [1.327139, 8.136778, 7.63839], [-1.462992, 11.837536, 1.523956], [-1.465268, 11.826203, 4.58184], [-1.46512, 11.829782, 7.635716], [-1.459847, 11.841314, 10.710092], [2.944124, 4.02376, -0.024415], [2.96178, 4.017038, 3.058449], [2.962208, 4.046652, 6.10912], [2.964946, 4.01706, 9.166719], [-0.049326, 7.931119, 3.093827], [-0.058073, 7.921743, 6.10912], [-0.050534, 7.936915, 9.124449], [1.299287, 1.763678, 1.513906], [1.294874, 1.770727, 4.58184], [1.296503, 1.769457, 7.637106], [1.53983, 10.088189, 1.522636], [1.508386, 10.041201, 4.58184], [1.514358, 10.05796, 7.645063], [1.545184, 10.091196, 10.714342], [4.335465, 1.009143, -0.026745], [4.331745, 0.997531, 3.059422], [4.322955, 0.992035, 6.10912], [4.335534, 1.000378, 9.171753], [-1.488013, 10.812211, 3.050582], [-1.496774, 10.805532, 6.10912], [-1.485545, 10.82443, 9.176324], [0.022796, 4.859251, 1.534126], [0.034747, 4.939457, 4.58184], [0.038642, 4.9445, 7.647304], [2.895385, 7.154295, 1.566687], [2.918167, 7.19427, 4.58184], [2.918701, 7.181172, 7.639212], [2.897461, 7.157707, 10.66776], [0.185015, 1.812192, 12.271778], [0.190585, 1.823605, 15.394713], [0.188175, 1.823813, 18.522932], [2.680816, 1.874759, 12.254405], [2.680949, 1.862334, 15.394713], [2.679044, 1.859023, 18.526286], [2.67812, 1.870225, -0.017535], [0.096773, 5.784935, 12.29673], [0.062675, 5.76862, 15.394713], [0.064099, 5.771273, 18.518696], [2.867934, 6.174615, 12.242919], [2.821259, 6.131149, 15.394713], [2.827852, 6.134274, 18.531825], [2.868421, 6.166807, -0.001959], [0.194161, 10.019496, 12.257808], [0.202985, 10.037435, 15.394713], [0.204747, 10.033513, 18.519704], [2.691261, 10.02773, 12.260179], [2.693349, 10.076164, 15.394713], [2.694143, 10.064402, 18.52154], [2.689322, 10.021075, -0.019411], [4.320424, 0.007409, 10.716367], [4.338154, 0.034659, 13.829122], [4.340293, 0.046621, 16.96263], [4.338032, 0.029282, 20.083743], [1.48038, 3.690591, 13.828116], [1.477548, 3.692052, 16.96263], [1.479692, 3.689037, 20.082102], [4.324637, 3.894528, 10.721211], [4.288157, 3.85116, 13.828338], [4.28986, 3.853941, 16.96263], [4.291741, 3.841922, 20.08078], [-1.402307, 8.059276, 13.815639], [-1.405926, 8.045828, 16.96263], [-1.411074, 8.072439, 20.101196], [1.35937, 8.170493, 10.623046], [1.394091, 8.203215, 13.820688], [1.406386, 8.207717, 16.96263], [1.390634, 8.20009, 20.094654], [-1.456709, 11.850443, 13.826367], [-1.456359, 11.853148, 16.96263], [-1.459016, 11.844917, 20.082334], [2.944404, 4.029411, 12.261601], [2.943227, 3.998786, 15.394713], [2.941666, 4.001249, 18.522393], [-0.078091, 7.890549, 12.221232], [-0.059293, 7.900984, 15.394713], [-0.064362, 7.896437, 18.532343], [-0.080917, 7.888224, 0.019055], [1.300572, 1.768274, 10.720437], [1.30253, 1.764347, 13.829278], [1.302342, 1.763107, 16.96263], [1.305284, 1.759339, 20.080759], [1.572643, 10.120573, 13.835252], [1.581592, 10.136662, 16.96263], [1.57082, 10.117474, 20.079254], [4.336073, 1.009043, 12.2677], [4.345082, 1.014422, 15.394713], [4.343714, 1.014198, 18.526279], [-1.474306, 10.869098, 12.271209], [-1.461148, 10.885347, 15.394713], [-1.461435, 10.873339, 18.519385], [-1.476817, 10.861853, -0.032658], [0.024846, 4.86494, 10.699154], [0.006687, 4.781523, 13.836767], [0.007093, 4.787312, 16.96263], [0.006454, 4.776216, 20.073064], [2.876369, 7.126633, 13.828104], [2.876841, 7.112457, 16.96263], [2.87449, 7.130225, 20.090985]]}}, "run_times": ["r²SCAN relaxation of a strained layer in the DFT code, 2 runs (20 atoms): 29 to 96 s each on 16 vCPUs (AMD EPYC, Intel Xeon).", "r²SCAN bands and permittivity of a strained layer in the DFT code, 2 runs (20 atoms): 294 to 376 s each on 16 vCPUs (AMD EPYC).", "r²SCAN, HSE06, dielectric-dependent hybrid and spin–orbit levels of a strained layer in the DFT code, 2 runs (20 atoms): 62 to 109 s each on 16 vCPUs (AMD EPYC).", "r²SCAN relaxation of the superlattice (140 atoms): 87 s on 16 vCPUs (AMD EPYC)."]}